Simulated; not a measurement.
{"series": "A molecule breaks one of a surface atom's bonds (the etchant: COF₂; the proton's relay: none; the surface: amorphous SiO₂ with 4.1 OH per nm²; the site: 1; the atom's end groups at first: F; the kind of bond: one to the solid; the earlier steps' gas: HF)", "what_changes": "the number of earlier steps on that atom", "about": "These values are gathered from the members' own records, and the series may have further members that aren't given here. A pair of members is compared in the methods that have both. The methods disagree on it if two put it in opposite orders, each by more than any stated margin, and it's otherwise too close to tell if one is within that margin. Signs are counted likewise. A percentage is null where the mean size is within the margin. Agreement between methods doesn't show that they're right.", "quantities": [{"quantity": "the barrier from the lowest earlier minimum on the surface to the saddle, in eV", "methods_and_checks": ["Plane-wave PAW DFT on slabs in VASP 6.6.1, with no zero-point terms. A learned potential proposed the structures, r²SCAN+rVV10 converged them, and any other method is a single point on those. Where 17 saddles from the same search were set against experiments, mostly for small molecules on silicon and metals, r²SCAN+rVV10's energy from the gas was off by 0.38 eV on average (70% of their mean size), and too low in 16. Against seven measured activation energies of eliminations from silanes, halodisilanes and germanes in the gas, r²SCAN+rVV10 with zero-point terms was off by 0.18 eV on average (8%), and missed our mark on the changes between like reactions (0.28 eV off, or about 100% of their mean size). On those molecules ωB97M-V (7%) and CCSD(T) (5%) met our marks. The highest step of one atom's removal didn't predict the measured activation energies of eight whole etches of Si and SiO₂, and missed our mark. Three of those, all by halogens or their atoms, had a stage for which no path to a stable product was found, and the other five were off by 0.8 eV on average (about 80%). These checks, and any counts of repeated searches, are from calculations in our DFT code, another code. The quickest 26 of 28 steps that were searched afresh in both codes had the same sort of outcome, though in one a search found only a part of the path. Their r²SCAN+rVV10 barriers and other energies differed by a mean 0.018 eV (under 2%), and by at most 0.05 eV but for two reaction energies (0.13 and 0.28 eV), whose searches probably found different products. The other 2 weren't compared. RPBE has no dispersion term, so can put a state that dispersion binds, as it does a large adsorbed molecule, far too high. The methods' agreement is therefore also counted without it. A value “on a cluster” is a hybrid's on the slab, corrected to the named method on a cluster that is cut from it, and so isn't independent of that hybrid's."], "members": [{"member": "0, (*O)₃SiF, bond to *O (a back bond)", "note": "Its own record lists a doubt. It counts from a form of the surface 0.24 eV below the prepared one.", "r²SCAN+rVV10": 1.86, "CCSD(T) on a cluster": 2.17, "HSE06-D3(BJ)": 2.08, "rev-vdW-DF2": 1.76, "RPBE": 2.03, "ωB97M-V on a cluster": 2.04}, {"member": "1, (*O)₂SiF₂, bond to *O (a back bond)", "note": "Its own record lists a doubt.", "r²SCAN+rVV10": 1.8, "CCSD(T) on a cluster": 2.16, "HSE06-D3(BJ)": 2.1, "rev-vdW-DF2": 1.79, "RPBE": 2.32, "ωB97M-V on a cluster": 2.04}, {"member": "2, (*O)SiF₃, bond to *O (a back bond)", "note": "Its own record lists a doubt.", "r²SCAN+rVV10": 1.72, "CCSD(T) on a cluster": 1.99, "HSE06-D3(BJ)": 1.92, "rev-vdW-DF2": 1.63, "RPBE": 1.97, "ωB97M-V on a cluster": 1.86}], "agreement": {"margin": 0.03, "all methods but CCSD(T) on a cluster and RPBE and ωB97M-V on a cluster": {"on_each_member's_sign": {"agree": 3, "disagree": 0}, "on_each_pair's_order": {"agree": 2, "disagree": 0, "too_close_to_tell": 1}}, "all methods": {"on_each_member's_sign": {"agree": 3, "disagree": 0}, "on_each_pair's_order": {"agree": 2, "disagree": 1}}, "HSE06-D3(BJ) against r²SCAN+rVV10": {"on_each_member's_sign": {"agree": 3, "disagree": 0}, "on_each_pair's_order": {"agree": 2, "disagree": 0, "too_close_to_tell": 1}, "mean_difference": 0.24, "mean_absolute_difference_as_percent_of_the_mean_size": 13.4, "mean_absolute_difference_in_changes_between_members_as_percent_of_their_mean_size": 71.4}, "rev-vdW-DF2 against r²SCAN+rVV10": {"on_each_member's_sign": {"agree": 3, "disagree": 0}, "on_each_pair's_order": {"agree": 2, "disagree": 0, "too_close_to_tell": 1}, "mean_difference": -0.0667, "mean_absolute_difference_as_percent_of_the_mean_size": 3.7, "mean_absolute_difference_in_changes_between_members_as_percent_of_their_mean_size": 64.3}, "CCSD(T) on a cluster against r²SCAN+rVV10": {"on_each_member's_sign": {"agree": 3, "disagree": 0}, "on_each_pair's_order": {"agree": 2, "disagree": 0, "too_close_to_tell": 1}, "mean_difference": 0.313, "mean_absolute_difference_as_percent_of_the_mean_size": 17.5, "mean_absolute_difference_in_changes_between_members_as_percent_of_their_mean_size": 64.3}, "RPBE against r²SCAN+rVV10": {"on_each_member's_sign": {"agree": 3, "disagree": 0}, "on_each_pair's_order": {"agree": 2, "disagree": 1}, "mean_difference": 0.313, "mean_absolute_difference_as_percent_of_the_mean_size": 17.5, "mean_absolute_difference_in_changes_between_members_as_percent_of_their_mean_size": 250.0}, "ωB97M-V on a cluster against r²SCAN+rVV10": {"on_each_member's_sign": {"agree": 3, "disagree": 0}, "on_each_pair's_order": {"agree": 2, "disagree": 0, "too_close_to_tell": 1}, "mean_difference": 0.187, "mean_absolute_difference_as_percent_of_the_mean_size": 10.4, "mean_absolute_difference_in_changes_between_members_as_percent_of_their_mean_size": 71.4}}}, {"quantity": "the largest rise on the whole way from the reactants to the products, any desorption included, in eV", "methods_and_checks": ["Plane-wave PAW DFT on slabs in VASP 6.6.1, with no zero-point terms. A learned potential proposed the structures, r²SCAN+rVV10 converged them, and any other method is a single point on those. Where 17 saddles from the same search were set against experiments, mostly for small molecules on silicon and metals, r²SCAN+rVV10's energy from the gas was off by 0.38 eV on average (70% of their mean size), and too low in 16. Against seven measured activation energies of eliminations from silanes, halodisilanes and germanes in the gas, r²SCAN+rVV10 with zero-point terms was off by 0.18 eV on average (8%), and missed our mark on the changes between like reactions (0.28 eV off, or about 100% of their mean size). On those molecules ωB97M-V (7%) and CCSD(T) (5%) met our marks. The highest step of one atom's removal didn't predict the measured activation energies of eight whole etches of Si and SiO₂, and missed our mark. Three of those, all by halogens or their atoms, had a stage for which no path to a stable product was found, and the other five were off by 0.8 eV on average (about 80%). These checks, and any counts of repeated searches, are from calculations in our DFT code, another code. The quickest 26 of 28 steps that were searched afresh in both codes had the same sort of outcome, though in one a search found only a part of the path. Their r²SCAN+rVV10 barriers and other energies differed by a mean 0.018 eV (under 2%), and by at most 0.05 eV but for two reaction energies (0.13 and 0.28 eV), whose searches probably found different products. The other 2 weren't compared. RPBE has no dispersion term, so can put a state that dispersion binds, as it does a large adsorbed molecule, far too high. The methods' agreement is therefore also counted without it. A value “on a cluster” is a hybrid's on the slab, corrected to the named method on a cluster that is cut from it, and so isn't independent of that hybrid's."], "members": [{"member": "0, (*O)₃SiF, bond to *O (a back bond)", "note": "Its own record lists a doubt. It counts from a form of the surface 0.24 eV below the prepared one.", "r²SCAN+rVV10": 1.86, "CCSD(T) on a cluster": 2.17, "HSE06-D3(BJ)": 2.08, "rev-vdW-DF2": 1.76, "RPBE": 2.23, "ωB97M-V on a cluster": 2.04}, {"member": "1, (*O)₂SiF₂, bond to *O (a back bond)", "note": "Its own record lists a doubt.", "r²SCAN+rVV10": 1.8, "CCSD(T) on a cluster": 2.16, "HSE06-D3(BJ)": 2.1, "rev-vdW-DF2": 1.79, "RPBE": 2.32, "ωB97M-V on a cluster": 2.04}, {"member": "2, (*O)SiF₃, bond to *O (a back bond)", "note": "Its own record lists a doubt.", "r²SCAN+rVV10": 1.72, "CCSD(T) on a cluster": 1.99, "HSE06-D3(BJ)": 1.92, "rev-vdW-DF2": 1.63, "RPBE": 2.02, "ωB97M-V on a cluster": 1.86}], "agreement": {"margin": 0.03, "all methods but CCSD(T) on a cluster and RPBE and ωB97M-V on a cluster": {"on_each_member's_sign": {"agree": 3, "disagree": 0}, "on_each_pair's_order": {"agree": 2, "disagree": 0, "too_close_to_tell": 1}}, "all methods": {"on_each_member's_sign": {"agree": 3, "disagree": 0}, "on_each_pair's_order": {"agree": 2, "disagree": 1}}, "HSE06-D3(BJ) against r²SCAN+rVV10": {"on_each_member's_sign": {"agree": 3, "disagree": 0}, "on_each_pair's_order": {"agree": 2, "disagree": 0, "too_close_to_tell": 1}, "mean_difference": 0.24, "mean_absolute_difference_as_percent_of_the_mean_size": 13.4, "mean_absolute_difference_in_changes_between_members_as_percent_of_their_mean_size": 71.4}, "rev-vdW-DF2 against r²SCAN+rVV10": {"on_each_member's_sign": {"agree": 3, "disagree": 0}, "on_each_pair's_order": {"agree": 2, "disagree": 0, "too_close_to_tell": 1}, "mean_difference": -0.0667, "mean_absolute_difference_as_percent_of_the_mean_size": 3.7, "mean_absolute_difference_in_changes_between_members_as_percent_of_their_mean_size": 64.3}, "CCSD(T) on a cluster against r²SCAN+rVV10": {"on_each_member's_sign": {"agree": 3, "disagree": 0}, "on_each_pair's_order": {"agree": 2, "disagree": 0, "too_close_to_tell": 1}, "mean_difference": 0.313, "mean_absolute_difference_as_percent_of_the_mean_size": 17.5, "mean_absolute_difference_in_changes_between_members_as_percent_of_their_mean_size": 64.3}, "RPBE against r²SCAN+rVV10": {"on_each_member's_sign": {"agree": 3, "disagree": 0}, "on_each_pair's_order": {"agree": 2, "disagree": 1}, "mean_difference": 0.397, "mean_absolute_difference_as_percent_of_the_mean_size": 22.1, "mean_absolute_difference_in_changes_between_members_as_percent_of_their_mean_size": 157.1}, "ωB97M-V on a cluster against r²SCAN+rVV10": {"on_each_member's_sign": {"agree": 3, "disagree": 0}, "on_each_pair's_order": {"agree": 2, "disagree": 0, "too_close_to_tell": 1}, "mean_difference": 0.187, "mean_absolute_difference_as_percent_of_the_mean_size": 10.4, "mean_absolute_difference_in_changes_between_members_as_percent_of_their_mean_size": 71.4}}}, {"quantity": "the saddle's energy from the gas, in eV", "methods_and_checks": ["Plane-wave PAW DFT on slabs in VASP 6.6.1, with no zero-point terms. A learned potential proposed the structures, r²SCAN+rVV10 converged them, and any other method is a single point on those. Where 17 saddles from the same search were set against experiments, mostly for small molecules on silicon and metals, r²SCAN+rVV10's energy from the gas was off by 0.38 eV on average (70% of their mean size), and too low in 16. Against seven measured activation energies of eliminations from silanes, halodisilanes and germanes in the gas, r²SCAN+rVV10 with zero-point terms was off by 0.18 eV on average (8%), and missed our mark on the changes between like reactions (0.28 eV off, or about 100% of their mean size). On those molecules ωB97M-V (7%) and CCSD(T) (5%) met our marks. The highest step of one atom's removal didn't predict the measured activation energies of eight whole etches of Si and SiO₂, and missed our mark. Three of those, all by halogens or their atoms, had a stage for which no path to a stable product was found, and the other five were off by 0.8 eV on average (about 80%). These checks, and any counts of repeated searches, are from calculations in our DFT code, another code. The quickest 26 of 28 steps that were searched afresh in both codes had the same sort of outcome, though in one a search found only a part of the path. Their r²SCAN+rVV10 barriers and other energies differed by a mean 0.018 eV (under 2%), and by at most 0.05 eV but for two reaction energies (0.13 and 0.28 eV), whose searches probably found different products. The other 2 weren't compared. RPBE has no dispersion term, so can put a state that dispersion binds, as it does a large adsorbed molecule, far too high. The methods' agreement is therefore also counted without it. A value “on a cluster” is a hybrid's on the slab, corrected to the named method on a cluster that is cut from it, and so isn't independent of that hybrid's."], "members": [{"member": "0, (*O)₃SiF, bond to *O (a back bond)", "note": "Its own record lists a doubt. It counts from a form of the surface 0.24 eV below the prepared one.", "r²SCAN+rVV10": 1.35, "CCSD(T) on a cluster": 1.75, "HSE06-D3(BJ)": 1.68, "rev-vdW-DF2": 1.35, "RPBE": 2.23, "ωB97M-V on a cluster": 1.62}, {"member": "1, (*O)₂SiF₂, bond to *O (a back bond)", "note": "Its own record lists a doubt.", "r²SCAN+rVV10": 1.23, "CCSD(T) on a cluster": 1.63, "HSE06-D3(BJ)": 1.57, "rev-vdW-DF2": 1.28, "RPBE": 2.25, "ωB97M-V on a cluster": 1.52}, {"member": "2, (*O)SiF₃, bond to *O (a back bond)", "note": "Its own record lists a doubt.", "r²SCAN+rVV10": 1.23, "CCSD(T) on a cluster": 1.59, "HSE06-D3(BJ)": 1.52, "rev-vdW-DF2": 1.23, "RPBE": 2.02, "ωB97M-V on a cluster": 1.46}], "agreement": {"margin": 0.03, "all methods but CCSD(T) on a cluster and RPBE and ωB97M-V on a cluster": {"on_each_member's_sign": {"agree": 3, "disagree": 0}, "on_each_pair's_order": {"agree": 2, "disagree": 0, "too_close_to_tell": 1}}, "all methods": {"on_each_member's_sign": {"agree": 3, "disagree": 0}, "on_each_pair's_order": {"agree": 1, "disagree": 0, "too_close_to_tell": 2}}, "HSE06-D3(BJ) against r²SCAN+rVV10": {"on_each_member's_sign": {"agree": 3, "disagree": 0}, "on_each_pair's_order": {"agree": 2, "disagree": 0, "too_close_to_tell": 1}, "mean_difference": 0.32, "mean_absolute_difference_as_percent_of_the_mean_size": 25.2, "mean_absolute_difference_in_changes_between_members_as_percent_of_their_mean_size": 41.7}, "rev-vdW-DF2 against r²SCAN+rVV10": {"on_each_member's_sign": {"agree": 3, "disagree": 0}, "on_each_pair's_order": {"agree": 2, "disagree": 0, "too_close_to_tell": 1}, "mean_difference": 0.0167, "mean_absolute_difference_as_percent_of_the_mean_size": 1.3, "mean_absolute_difference_in_changes_between_members_as_percent_of_their_mean_size": 41.7}, "CCSD(T) on a cluster against r²SCAN+rVV10": {"on_each_member's_sign": {"agree": 3, "disagree": 0}, "on_each_pair's_order": {"agree": 2, "disagree": 0, "too_close_to_tell": 1}, "mean_difference": 0.387, "mean_absolute_difference_as_percent_of_the_mean_size": 30.4, "mean_absolute_difference_in_changes_between_members_as_percent_of_their_mean_size": 33.3}, "RPBE against r²SCAN+rVV10": {"on_each_member's_sign": {"agree": 3, "disagree": 0}, "on_each_pair's_order": {"agree": 1, "disagree": 0, "too_close_to_tell": 2}, "mean_difference": 0.897, "mean_absolute_difference_as_percent_of_the_mean_size": 70.6, "mean_absolute_difference_in_changes_between_members_as_percent_of_their_mean_size": 191.7}, "ωB97M-V on a cluster against r²SCAN+rVV10": {"on_each_member's_sign": {"agree": 3, "disagree": 0}, "on_each_pair's_order": {"agree": 2, "disagree": 0, "too_close_to_tell": 1}, "mean_difference": 0.263, "mean_absolute_difference_as_percent_of_the_mean_size": 20.7, "mean_absolute_difference_in_changes_between_members_as_percent_of_their_mean_size": 50.0}}}, {"quantity": "the adsorption energy, in eV", "methods_and_checks": ["Plane-wave PAW DFT on slabs in VASP 6.6.1, with no zero-point terms. A learned potential proposed the structures, r²SCAN+rVV10 converged them, and any other method is a single point on those. Where 17 saddles from the same search were set against experiments, mostly for small molecules on silicon and metals, r²SCAN+rVV10's energy from the gas was off by 0.38 eV on average (70% of their mean size), and too low in 16. Against seven measured activation energies of eliminations from silanes, halodisilanes and germanes in the gas, r²SCAN+rVV10 with zero-point terms was off by 0.18 eV on average (8%), and missed our mark on the changes between like reactions (0.28 eV off, or about 100% of their mean size). On those molecules ωB97M-V (7%) and CCSD(T) (5%) met our marks. The highest step of one atom's removal didn't predict the measured activation energies of eight whole etches of Si and SiO₂, and missed our mark. Three of those, all by halogens or their atoms, had a stage for which no path to a stable product was found, and the other five were off by 0.8 eV on average (about 80%). These checks, and any counts of repeated searches, are from calculations in our DFT code, another code. The quickest 26 of 28 steps that were searched afresh in both codes had the same sort of outcome, though in one a search found only a part of the path. Their r²SCAN+rVV10 barriers and other energies differed by a mean 0.018 eV (under 2%), and by at most 0.05 eV but for two reaction energies (0.13 and 0.28 eV), whose searches probably found different products. The other 2 weren't compared. RPBE has no dispersion term, so can put a state that dispersion binds, as it does a large adsorbed molecule, far too high. The methods' agreement is therefore also counted without it. A value “on a cluster” is a hybrid's on the slab, corrected to the named method on a cluster that is cut from it, and so isn't independent of that hybrid's."], "members": [{"member": "0, (*O)₃SiF, bond to *O (a back bond)", "note": "Its own record lists a doubt. It counts from a form of the surface 0.24 eV below the prepared one.", "r²SCAN+rVV10": -0.51, "CCSD(T) on a cluster": -0.42, "HSE06-D3(BJ)": -0.4, "rev-vdW-DF2": -0.41, "RPBE": 0.2, "ωB97M-V on a cluster": -0.42}, {"member": "1, (*O)₂SiF₂, bond to *O (a back bond)", "note": "Its own record lists a doubt.", "r²SCAN+rVV10": -0.57, "CCSD(T) on a cluster": -0.53, "HSE06-D3(BJ)": -0.53, "rev-vdW-DF2": -0.51, "RPBE": -0.06, "ωB97M-V on a cluster": -0.52}, {"member": "2, (*O)SiF₃, bond to *O (a back bond)", "note": "Its own record lists a doubt.", "r²SCAN+rVV10": -0.49, "CCSD(T) on a cluster": -0.4, "HSE06-D3(BJ)": -0.4, "rev-vdW-DF2": -0.4, "RPBE": 0.05, "ωB97M-V on a cluster": -0.41}], "agreement": {"margin": 0.03, "all methods but CCSD(T) on a cluster and RPBE and ωB97M-V on a cluster": {"on_each_member's_sign": {"agree": 3, "disagree": 0}, "on_each_pair's_order": {"agree": 2, "disagree": 0, "too_close_to_tell": 1}}, "all methods": {"on_each_member's_sign": {"agree": 1, "disagree": 2}, "on_each_pair's_order": {"agree": 2, "disagree": 0, "too_close_to_tell": 1}}, "HSE06-D3(BJ) against r²SCAN+rVV10": {"on_each_member's_sign": {"agree": 3, "disagree": 0}, "on_each_pair's_order": {"agree": 2, "disagree": 0, "too_close_to_tell": 1}, "mean_difference": 0.08, "mean_absolute_difference_as_percent_of_the_mean_size": 15.3, "mean_absolute_difference_in_changes_between_members_as_percent_of_their_mean_size": 87.5}, "rev-vdW-DF2 against r²SCAN+rVV10": {"on_each_member's_sign": {"agree": 3, "disagree": 0}, "on_each_pair's_order": {"agree": 2, "disagree": 0, "too_close_to_tell": 1}, "mean_difference": 0.0833, "mean_absolute_difference_as_percent_of_the_mean_size": 15.9, "mean_absolute_difference_in_changes_between_members_as_percent_of_their_mean_size": 50.0}, "CCSD(T) on a cluster against r²SCAN+rVV10": {"on_each_member's_sign": {"agree": 3, "disagree": 0}, "on_each_pair's_order": {"agree": 2, "disagree": 0, "too_close_to_tell": 1}, "mean_difference": 0.0733, "mean_absolute_difference_as_percent_of_the_mean_size": 14.0, "mean_absolute_difference_in_changes_between_members_as_percent_of_their_mean_size": 62.5}, "RPBE against r²SCAN+rVV10": {"on_each_member's_sign": {"agree": 1, "disagree": 2}, "on_each_pair's_order": {"agree": 2, "disagree": 0, "too_close_to_tell": 1}, "mean_difference": 0.587, "mean_absolute_difference_as_percent_of_the_mean_size": 112.1, "mean_absolute_difference_in_changes_between_members_as_percent_of_their_mean_size": 250.0}, "ωB97M-V on a cluster against r²SCAN+rVV10": {"on_each_member's_sign": {"agree": 3, "disagree": 0}, "on_each_pair's_order": {"agree": 2, "disagree": 0, "too_close_to_tell": 1}, "mean_difference": 0.0733, "mean_absolute_difference_as_percent_of_the_mean_size": 14.0, "mean_absolute_difference_in_changes_between_members_as_percent_of_their_mean_size": 50.0}}}, {"quantity": "the reaction energy, in eV", "methods_and_checks": ["Plane-wave PAW DFT on slabs in VASP 6.6.1, with no zero-point terms. A learned potential proposed the structures, r²SCAN+rVV10 converged them, and any other method is a single point on those. Where 17 saddles from the same search were set against experiments, mostly for small molecules on silicon and metals, r²SCAN+rVV10's energy from the gas was off by 0.38 eV on average (70% of their mean size), and too low in 16. Against seven measured activation energies of eliminations from silanes, halodisilanes and germanes in the gas, r²SCAN+rVV10 with zero-point terms was off by 0.18 eV on average (8%), and missed our mark on the changes between like reactions (0.28 eV off, or about 100% of their mean size). On those molecules ωB97M-V (7%) and CCSD(T) (5%) met our marks. The highest step of one atom's removal didn't predict the measured activation energies of eight whole etches of Si and SiO₂, and missed our mark. Three of those, all by halogens or their atoms, had a stage for which no path to a stable product was found, and the other five were off by 0.8 eV on average (about 80%). These checks, and any counts of repeated searches, are from calculations in our DFT code, another code. The quickest 26 of 28 steps that were searched afresh in both codes had the same sort of outcome, though in one a search found only a part of the path. Their r²SCAN+rVV10 barriers and other energies differed by a mean 0.018 eV (under 2%), and by at most 0.05 eV but for two reaction energies (0.13 and 0.28 eV), whose searches probably found different products. The other 2 weren't compared. RPBE has no dispersion term, so can put a state that dispersion binds, as it does a large adsorbed molecule, far too high. The methods' agreement is therefore also counted without it. A value “on a cluster” is a hybrid's on the slab, corrected to the named method on a cluster that is cut from it, and so isn't independent of that hybrid's."], "members": [{"member": "0, (*O)₃SiF, bond to *O (a back bond)", "note": "Its own record lists a doubt. It counts from a form of the surface 0.24 eV below the prepared one.", "r²SCAN+rVV10": -1.76, "CCSD(T) on a cluster": -1.7, "HSE06-D3(BJ)": -1.66, "rev-vdW-DF2": -1.63, "RPBE": -1.19, "ωB97M-V on a cluster": -1.67}, {"member": "1, (*O)₂SiF₂, bond to *O (a back bond)", "note": "Its own record lists a doubt. It's to the lowest product found, which is at another bond or site than the path. The path's own is -0.60 eV in r²SCAN+rVV10.", "r²SCAN+rVV10": -0.89, "HSE06-D3(BJ)": -0.78, "rev-vdW-DF2": -0.77, "RPBE": -0.31}, {"member": "2, (*O)SiF₃, bond to *O (a back bond)", "note": "Its own record lists a doubt. It's to the lowest product found. The path's own is -0.17 eV in r²SCAN+rVV10.", "r²SCAN+rVV10": -0.48, "HSE06-D3(BJ)": -0.43, "rev-vdW-DF2": -0.5, "RPBE": -0.53}], "agreement": {"margin": 0.03, "all methods but CCSD(T) on a cluster and RPBE and ωB97M-V on a cluster": {"on_each_member's_sign": {"agree": 3, "disagree": 0}, "on_each_pair's_order": {"agree": 3, "disagree": 0}}, "all methods": {"on_each_member's_sign": {"agree": 3, "disagree": 0}, "on_each_pair's_order": {"agree": 2, "disagree": 1}}, "HSE06-D3(BJ) against r²SCAN+rVV10": {"on_each_member's_sign": {"agree": 3, "disagree": 0}, "on_each_pair's_order": {"agree": 3, "disagree": 0}, "mean_difference": 0.0867, "mean_absolute_difference_as_percent_of_the_mean_size": 8.3, "mean_absolute_difference_in_changes_between_members_as_percent_of_their_mean_size": 4.7}, "rev-vdW-DF2 against r²SCAN+rVV10": {"on_each_member's_sign": {"agree": 3, "disagree": 0}, "on_each_pair's_order": {"agree": 3, "disagree": 0}, "mean_difference": 0.0767, "mean_absolute_difference_as_percent_of_the_mean_size": 8.6, "mean_absolute_difference_in_changes_between_members_as_percent_of_their_mean_size": 11.7}, "RPBE against r²SCAN+rVV10": {"on_each_member's_sign": {"agree": 3, "disagree": 0}, "on_each_pair's_order": {"agree": 2, "disagree": 1}, "mean_difference": 0.367, "mean_absolute_difference_as_percent_of_the_mean_size": 38.3, "mean_absolute_difference_in_changes_between_members_as_percent_of_their_mean_size": 49.2}}}]}